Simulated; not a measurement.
{"material": "ScRu3C", "structure_type": "space group Pm-3m", "space_group": "Pm-3m (221)", "method": "Plane-wave PAW DFT, on a perfect, fully ordered crystal. r²SCAN, PBEsol and RPBE each relaxed it at 0 K within its space group, and searched its primitive cell for a lower electronic or magnetic state. Each keeps its own lattice. The main method is r²SCAN, whose lattice and moments any further method takes, with no such search. Spin–orbit coupling is left out unless it's named. Each film or square line is a flawless single crystal at 295 K, with the bulk's bands, and with walls that are assumed to scatter every electron diffusely. Grain boundaries, liners, surface states and confinement are left out, so the narrowest widths only show that model's limit. It's solved in the relaxation-time approximation, in which each state takes the transport time of the nearest patch of the Fermi surface in the bulk's full Boltzmann solution for scattering by phonons. A mean is over 192 evenly spread orientations, as for long grains in series.", "lab_check": "This model passed its lab check on elemental metals' films. With diffuse faces the main method differed from 16 measured rises in resistivity of thin single-crystal films, of 6 elemental metals and nearly all from one laboratory, by 39% on average (12 too low), where our limit for passing is 50%, and gave about half of the one magnet's. It differed from 12 less certain values by a factor of 1.5 on average. An earlier study of this model missed a stricter limit on more films. Lines are unchecked. No compound has a firm check.", "conventional_cell_by_method": {"r²SCAN": {"a_A": 4.056}, "PBEsol": {"a_A": 4.0324}, "RPBE": {"a_A": 4.0983}}, "primitive_cell_in_r²SCAN": {"vectors_A": [[4.056, 0.0, 0.0], [0.0, 4.056, 0.0], [0.0, 0.0, 4.056]], "fractional_sites": [["Sc", 0.0, 0.0, 0.0], ["Ru", 0.0, 0.5, 0.5], ["Ru", 0.5, 0.0, 0.5], ["Ru", 0.5, 0.5, 0.0], ["C", 0.5, 0.5, 0.5]]}, "largest_difference_from_a_fuller_solution_on_the_Cartesian_axes_at_5_to_20_nm_percent": {"r²SCAN": 0.8, "PBEsol": 0.8, "RPBE": 0.8, "r²SCAN with spin–orbit coupling": 0.9}, "widths_nm": [2, 3, 4, 5, 7, 10, 15, 20, 30, 50], "mean_resistivity_uohm_cm": {"r²SCAN": {"bulk": 12.9, "film": [42.3, 33.5, 28.9, 26.0, 22.5, 19.7, 17.4, 16.3, 15.1, 14.2], "line": [77.2, 56.3, 45.7, 39.3, 31.8, 26.2, 21.7, 19.4, 17.2, 15.4]}, "PBEsol": {"bulk": 17.1, "film": [47.1, 38.0, 33.2, 30.2, 26.6, 23.7, 21.4, 20.3, 19.2, 18.3], "line": [80.1, 59.8, 49.4, 43.1, 35.7, 30.0, 25.6, 23.4, 21.2, 19.5]}, "RPBE": {"bulk": 19.2, "film": [50.6, 41.1, 36.0, 32.9, 29.1, 26.1, 23.7, 22.5, 21.4, 20.5], "line": [84.8, 63.6, 52.8, 46.2, 38.5, 32.6, 28.0, 25.7, 23.5, 21.7]}, "r²SCAN with spin–orbit coupling": {"bulk": 13.5, "film": [43.1, 34.3, 29.6, 26.6, 23.1, 20.3, 18.0, 16.9, 15.7, 14.8], "line": [78.2, 57.1, 46.5, 40.0, 32.5, 26.8, 22.3, 20.1, 17.8, 16.0]}}, "least_and_most_of_the_orientations_tried_in_r²SCAN_uohm_cm": {"film": {"5 nm": [20.8, 31.0], "10 nm": [17.2, 22.0], "20 nm": [15.2, 17.2]}, "line": {"5 nm": [32.7, 47.6], "10 nm": [23.2, 30.0], "20 nm": [18.2, 21.2]}}, "by_top_face_in_r²SCAN_uohm_cm": {"(001), with the current along [100]": {"film": {"5 nm": 31.0, "10 nm": 22.0, "20 nm": 17.2}, "line": {"5 nm": 47.6, "10 nm": 30.0, "20 nm": 21.2}}, "(001), with the current at right angles to [100]": {"film": {"5 nm": 31.0, "10 nm": 22.0, "20 nm": 17.2}, "line": {"5 nm": 47.6, "10 nm": 30.0, "20 nm": 21.2}}, "(110), with the current along [001]": {"film": {"5 nm": 27.1, "10 nm": 20.5, "20 nm": 16.7}, "line": {"5 nm": 47.0, "10 nm": 29.6, "20 nm": 20.9}}, "(110), with the current at right angles to [001]": {"film": {"5 nm": 20.8, "10 nm": 17.2, "20 nm": 15.2}, "line": {"5 nm": 39.1, "10 nm": 26.0, "20 nm": 19.3}}, "(111), with the current along [10-1]": {"film": {"5 nm": 25.1, "10 nm": 19.1, "20 nm": 16.0}, "line": {"5 nm": 39.6, "10 nm": 26.3, "20 nm": 19.5}}, "(111), with the current at right angles to [10-1]": {"film": {"5 nm": 25.1, "10 nm": 19.1, "20 nm": 16.0}, "line": {"5 nm": 37.9, "10 nm": 25.5, "20 nm": 19.2}}}, "mean_resistivity_of_a_10_nm_line": {"range_across_methods_as_percent_of_their_mean": 22.0, "over_copper's_in_the_same_functional": {"r²SCAN": 3.22, "PBEsol": 3.74, "RPBE": 3.76, "r²SCAN with spin–orbit coupling": 3.3}}, "mean_resistivity_of_a_5_nm_line": {"range_across_methods_as_percent_of_their_mean": 16.0, "over_copper's_in_the_same_functional": {"r²SCAN": 2.71, "PBEsol": 3.0, "RPBE": 2.99, "r²SCAN with spin–orbit coupling": 2.76}}, "run_times": ["r²SCAN relaxation of the crystal, with a search for lower electronic states, in the DFT code (5 atoms): 19 s on 32 vCPUs (AMD EPYC).", "PBEsol relaxation of the crystal, with a search for lower electronic states, in the DFT code (5 atoms): 22 s on 32 vCPUs (Intel Xeon).", "RPBE relaxation of the crystal, with a search for lower electronic states, in the DFT code (5 atoms): 17 s on 32 vCPUs (AMD EPYC).", "r²SCAN phonons and phonon-limited resistivity, in the DFT code (5 atoms): 47 s on one H100.", "PBEsol phonons and phonon-limited resistivity, in the DFT code (5 atoms): 227 s on 32 vCPUs (AMD EPYC).", "RPBE phonons and phonon-limited resistivity, in the DFT code (5 atoms): 445 s on 32 vCPUs (AMD EPYC 9755).", "r²SCAN with spin–orbit coupling phonons and phonon-limited resistivity, in the DFT code (5 atoms): 2,483 s on 32 vCPUs (Intel Xeon)."]}